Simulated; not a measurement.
{"film": "amorphous In–Ga–Zn oxide (In:Ga:Zn = 3:1:1)", "defect": "one added H", "method": "Plane-wave PAW DFT in VASP 6.6.1, with the potentials In_d, Ga_d_GW, Zn, O and H, at 450 eV, in a periodic amorphous cell of about 72 metal atoms, made self-consistent at the one k-point (¼, ¼, ¼). Each run begins with a rough one in PBEsol, which in a charged cell gives a BRMIX warning, as it starts from neutral atoms. Every run is a single point at a structure that r²SCAN relaxed in our DFT code, in a cell that a learned potential had quenched. A defect's structure is a minimum from a search about one site. It needn't be the lowest there, nor its charge the stable one. The cell has one defect for about 100 O, and a uniform background cancels any charge. Its O are matched to the perfect film's by the least movement, which also names any vacant site, and a distance from the defect is from the nearest of that site and its H. r²SCAN and LAK are meta-GGAs, and HSE06 is a screened hybrid. A shift is a core electron's binding energy, as XPS sees it, less its element's mean in the perfect cell. An initial-state shift has no hole, and is that of the depth of r²SCAN's 1s level, for the metals too. A shift with the hole comes from the cost in total energy of taking an electron from one atom's O 1s, In 3d, Ga 2p or Zn 2p shell and out of the cell, while the valence electrons relax, without spin, and the atoms and the other core electrons are held. That cost less the 1s level's depth is set against its mean over eight O, or two atoms of that metal, drawn at random from the perfect cell, and the difference is added to the initial-state shift. A defect's cell is aligned with the perfect one on the levels of the half of the atoms that lie furthest from the defect. The atoms described are any hydroxyl's O, the nearest metal to any H on metal and, where electrons are trapped, the nearby metal or pair of metals whose spheres gain most s electrons in r²SCAN. Beside an H, those must also match the metals that hold the electrons in our DFT code. If that leaves no O or no metal, the most changed one is added, which is that within 4 Å whose 1s level the defect moves most, up or down. In, Ga and Zn count as bonded to O within 2.65, 2.35 and 2.5 Å, and to H within 2.45, 2.2 and 2.25, and H to O within 1.3.", "film's_making": "The film is modelled by 8 cubic, periodic and stoichiometric cells of 168 atoms, with no surface and no hydrogen of their own. A learned potential cooled each from a melt, at 10 K/ps from 1,900 to 700 K, at no pressure. r²SCAN relaxed the cells to zero pressure, though a cube keeps a shear stress of about 1 GPa, and aged them: it put a vacancy (neutral, and +2) or a proton at each O, or a hydride beside each metal atom, relaxed, undid that and relaxed again, and kept any form that was over 0.04 eV lower with no O–O or metal–metal bond. A wider search can still find lower ones. A sputtered or ALD film isn't made so, and its structure may differ.", "known_errors": "An initial-state shift can have the wrong sign beside a defect: in our first 450 or so defects, r²SCAN's hole added 0.4 to 1.0 eV at a hydroxyl, and took 0.3 to 1.0 eV from a metal with trapped electrons, 0.2 ± 0.1 from a hydride's metal and 0.1 ± 0.2 from an O beside a vacancy. Beside a charged defect that was alone, with no free carriers, the shifts would be roughly 0.2 eV higher for each positive charge and lower for each negative one, which can be 100% of them, and that isn't added. The few drawn atoms leave the zero of the shifts with a hole unsure by about 0.04 eV, or 8% of a shift of 0.5 eV. In five defects' cells, a cutoff of 600 eV or four k-points moved r²SCAN's shifts by at most 0.01 eV, or 2% of their mean size. Between gases, such shifts were within about 5% of those of PySCF with all electrons, though each metal had only two or three gases. No larger cell was tried, and no second code has repeated a film.", "lab_check": "Against hydroxyls' measured O 1s shifts in eight crystalline hydroxides and oxyhydroxides, r²SCAN's were 14% (0.16 eV) off on average, mostly too small, which passes our bar of 25%. LAK's and HSE06's were 12% off. In amorphous InGaZnO₄, ZnGa₂O₄ and ZnAl₂O₄, seven separations of O 1s from a metal's line, less the same in that metal's own oxide, were 92% (0.23 eV) off in r²SCAN, which misses that bar, though the sources themselves scatter by 0.1 to 0.3 eV. The shifts of metal–metal bonds in GaSe and InSe had the right sign and were 33% too small, but are too few for a test. No shift at a vacancy or a hydride was checked.", "series": "XPS shifts: added H atoms in amorphous In–Ga–Zn oxide (In:Ga:Zn = 3:1:1)", "cell": {"name": "cell 5, site 117", "atoms_with_no_defect": "In42 Ga14 Zn14 O98", "side_Å": 13.07, "film's_density_g/cm³": 6.27}, "charge": "−1", "hydrogen_is": "H on metal", "atoms_within_4_Å_of_the_defect_or_described_below,_by_their_numbers_in_this_cell,_xyz_in_Å": "H 168: 0.00 0.00 0.00; Zn 68: 0.58 0.12 -1.49; In 12: 1.06 0.45 1.45; O 104: -1.34 -1.59 0.42; O 136: 1.83 1.61 -1.24; O 127: -0.81 1.45 -2.20; O 108: 2.28 -1.31 1.14; O 117: 0.67 2.50 1.39; O 98: -0.45 -0.12 2.90; In 7: -2.01 2.09 -0.60; O 100: -2.22 1.79 1.43; O 88: 1.12 -0.87 -3.01; In 13: -2.24 -1.31 2.24; In 31: -3.00 -1.48 -0.92; O 93: -3.41 0.59 -1.16; O 107: -2.06 -1.39 -2.84; O 96: -0.20 -3.53 -1.44; In 17: -0.87 -3.67 0.67; In 10: 0.78 2.84 -2.56; Ga 43: 3.62 1.36 -0.95", "about_this_form": ["This form came from a search for H on metal, which usually isn't the lowest at this charge: in r²SCAN a hydroxyl beside a metal–metal bond is often lower."], "atoms": [{"line": "O 1s of atom 136", "is": "the most changed O within 4 Å", "neighbours_(and_how_many_O_each_metal_has)": "Ga at 1.83 Å (4 O), Zn at 1.96 Å (3 O), In at 2.09 Å (5 O)", "from_the_defect_Å": 2.73, "in_the_perfect_film": "Ga at 1.89 Å (4 O), Zn at 2.03 Å (4 O), In at 2.23 Å (5 O), In at 2.39 Å (6 O)", "moved_from_there_Å": 0.6, "initial-state_shift_in_r²SCAN_eV": -0.44, "of_which_the_change_from_the_perfect_film_eV": -0.64, "shift_with_the_hole_eV": {"r²SCAN": -0.31, "LAK": -0.31, "HSE06": -0.33}}, {"line": "Zn 2p of atom 68", "is": "the nearest metal to an H on metal", "neighbours": "O at 1.89, 1.96 and 2.05 Å; H at 1.61 Å; nearest metal In at 2.93 Å", "from_the_defect_Å": 1.61, "in_the_perfect_film": "O at 1.95, 1.97, 2.03 and 2.07 Å; nearest metal In at 3.10 Å", "moved_from_there_Å": 0.54, "initial-state_shift_in_r²SCAN_eV": 0.45, "of_which_the_change_from_the_perfect_film_eV": 0.32, "shift_with_the_hole_eV": {"r²SCAN": 0.07, "LAK": 0.0, "HSE06": 0.04}}], "other_atoms_within_4_Å": {"columns": "the atom (and its neighbours), its distance from the defect in Å, its initial-state shift in r²SCAN, and the change in that from the perfect film, in eV", "rows": ["In 12 (4 O and 1 H, was 6 O) 1.86 0.40 0.07", "O 104 (In3, was In2Zn) 2.13 -0.55 -0.61", "O 127 (In2Zn2) 2.75 0.37 0.02", "O 108 (In2Ga2, was In2Ga) 2.86 -0.12 0.23", "O 117 (In3) 2.94 -0.29 0.02", "O 98 (In3Ga) 2.94 0.35 0.10", "In 7 (5 O) 2.97 -0.01 0.07", "O 100 (In3) 3.19 -0.03 -0.10", "O 88 (In3Zn) 3.33 0.04 0.17", "In 13 (5 O) 3.43 0.15 0.04", "In 31 (6 O) 3.47 -0.05 0.04", "O 93 (In2Ga) 3.65 -0.23 0.11", "O 107 (In3Zn) 3.77 0.24 0.02", "O 96 (In2Ga) 3.82 -0.25 -0.23", "In 17 (6 O, was 5 O) 3.83 0.20 -0.18", "In 10 (5 O) 3.90 -0.30 -0.32", "Ga 43 (4 O) 3.98 -0.40 -0.35"]}, "initial-state_shifts_in_r²SCAN_of_the_cell's_98_O": {"mean_change_from_the_perfect_film_of_the_11_within_4_Å_eV": -0.08, "greatest_eV": {"here": 0.72, "at_the_same_sites_in_the_perfect_film": 0.72}, "number_over_+0.8_eV": {"here": 0, "at_the_same_sites_in_the_perfect_film": 0}}, "rough_addition_to_the_shifts_beside_the_defect_if_it_were_alone,_with_no_background_or_free_carriers,_as_a_point_charge_in_the_film's_calculated_static_permittivity_eV": -0.18, "mean_seconds_for_one_hole_on_16_vCPUs,_with_the_last_two_starting_from_r²SCAN's_orbitals": {"the start in PBEsol": 381, "r²SCAN": 407, "LAK": 680, "HSE06": 2760}, "run_times": ["r²SCAN ground state, with core levels and field gradients, in VASP, 2 runs (168 to 169 atoms): 463 to 1,169 s each on 16 vCPUs (AMD EPYC).", "single points with a core hole in r²SCAN, then LAK, then HSE06, in VASP, 2 runs (169 atoms): 3,202 to 5,256 s each on 16 vCPUs (AMD EPYC).", "LAK ground state, with core levels and field gradients, in VASP (169 atoms): 810 s on 16 vCPUs (AMD EPYC).", "HSE06 ground state, with core levels and field gradients, in VASP (169 atoms): 2,265 s on 16 vCPUs (AMD EPYC)."]}